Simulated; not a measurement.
{"formula": "Sc3CoPd", "space_group": "Fmmm", "property": "electric field gradients and quadrupole couplings", "method": {"name": "r²SCAN", "program": "our DFT code", "known_error": "In our tests on 74 crystals, 83 quadrupole couplings of various elements lay typically 10% from the measured ones, and within 25% four times in five, though small ones can be far off."}, "notes": ["The gradients are for atoms at rest. Vzz is the tensor's principal value of largest size. A coupling is the size of eQVzz/h, for the isotope's tabulated quadrupole moment Q (Stone, IAEA, INDC(NDS)-0833, 2021). A site's number counts its element's sites in the structure's order.", "The gradient at Pd is what is left of large parts that cancel. In our repeats of gradients over 0.3 × 10²¹ V/m² that passed our other checks, our DFT code's and VASP's sizes differed by over a quarter at 3 of 36 sites of Pd and 12 of 55 of Pt.", "The remaining notes are on the crystal's structure and ground state.", "r²SCAN puts the magnetic metals Cr, Fe and Co too low in energy beside many of their compounds, so one that has been made can seem unstable, most of all where that element is among its competing phases."], "caution": "Some of these results are doubtful; see the notes after them.", "structure": {"cell": {"a": 5.706, "b": 9.226, "c": 14.011}, "sites": [["Sc", "8i", 0, 0, 0.1884], ["Sc", "16m", 0, 0.1859, 0.3905], ["Co", "8f", 0.25, 0.25, 0.25], ["Pd", "8g", 0.2302, 0, 0]], "relaxed_in": "r²SCAN", "starting_structure": "a calculated one from the Alexandria database"}, "values": {"sites": {"Sc1": {"Vzz_1e21_V_per_m2": 3.51, "asymmetry": 0.39, "Vzz_axis": "along c", "isotope": "45Sc", "quadrupole_coupling_size_MHz": 18.6, "highest_NQR_line_MHz": 3.93}, "Sc2": {"Vzz_1e21_V_per_m2": -2.94, "asymmetry": 0.83, "Vzz_axis": "at 40° to its shortest bond (to Co)", "isotope": "45Sc", "quadrupole_coupling_size_MHz": 15.6, "highest_NQR_line_MHz": 3.1}, "Co": {"Vzz_1e21_V_per_m2": 7.86, "asymmetry": 0.68, "isotope": "59Co", "quadrupole_coupling_size_MHz": 79.8, "highest_NQR_line_MHz": 16.3}, "Pd": {"Vzz_1e21_V_per_m2": 9.42, "asymmetry": 0.4, "isotope": "105Pd", "quadrupole_coupling_size_MHz": 150, "highest_NQR_line_MHz": 43.8}}}, "ground_state": {"method": "r²SCAN", "program": "our DFT code", "energy_above_hull_meV_per_atom": 95, "magnetic_order": "none"}, "notes_on_the_results": {"notes": ["At Co and Pd, a coarser mesh of k-points may change the gradient by up to a quarter, or by 0.04 × 10²¹ V/m² where it is small.", "Where the asymmetry is near 1, Vzz's sign and axis say little."]}, "run_times": {"this_property": ["Our DFT code, r²SCAN single point with electric field gradients, 2 runs (10 atoms): 13 s (980 k-points) and 34 s (2,160 k-points) on 16 vCPUs (AMD EPYC)."]}}